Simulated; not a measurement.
{"formula": "CaAl4O7", "space_group": "C2/c", "property": "dielectric response", "method": {"name": "r²SCAN perturbation theory, at 0 K", "program": "dft", "known_error": "In our tests against measurements, in r²SCAN, electronic permittivities of main-group and closed-shell compounds were typically 4% too high (65 crystals), and static ones under 20 were 4% off (85, mostly measured at room temperature)."}, "notes": ["The indices and the reflectance, at normal incidence, hold well below the gap and above the vibrations, and the polarisability is by Clausius and Mossotti's relation. A single permittivity is a mean over directions, and the single index and the reflectance follow from the mean electronic permittivity. The principal indices are listed lowest first, and the birefringence is their spread.", "Tensors have x along a and y in the plane of a and b, and a Born tensor is that of the atom at its site's listed position, with a row for each direction of the field. An element's sites are numbered in the structure's order.", "The listed frequencies are harmonic, at Γ and transverse, with each degenerate set given once. Stability away from Γ wasn't calculated.", "The remaining notes are on the crystal's structure and ground state.", "The gap in r²SCAN is typically 20 to 30% too narrow, by our tests."], "values": {"static_permittivity": 8.65, "electronic_permittivity": 2.68, "ionic_permittivity": 5.97, "refractive_index": 1.64, "principal_refractive_indices": [1.625, 1.626, 1.66], "birefringence": 0.035, "reflectance_below_the_gap": 0.058, "electronic_polarisability_Å3_per_formula_unit": 12.8, "static_permittivity_tensor": [[7.02, 0, 2.12], [0, 6.18, 0], [2.12, 0, 12.8]], "electronic_permittivity_tensor": [[2.65, 0, 0.03], [0, 2.65, 0], [0.03, 0, 2.74]], "born_charges_e": [{"site": "Ca", "mean": 2.34, "tensor": [[2.13, 0, 0.06], [0, 2.41, 0], [0.07, 0, 2.49]]}, {"site": "Al1", "mean": 2.66, "tensor": [[2.63, -0.03, 0.04], [-0.04, 2.51, 0.02], [0.02, -0.05, 2.82]]}, {"site": "Al2", "mean": 2.56, "tensor": [[2.52, -0.12, 0.06], [-0.1, 2.49, -0.1], [0.08, -0.04, 2.66]]}, {"site": "O1", "mean": -1.87, "tensor": [[-2.09, 0, -0.08], [0, -1.71, 0], [-0.02, 0, -1.83]]}, {"site": "O2", "mean": -1.81, "tensor": [[-1.75, 0.08, 0.26], [0.08, -1.65, 0.23], [0.25, 0.22, -2.04]]}, {"site": "O3", "mean": -1.81, "tensor": [[-1.32, 0.11, -0.19], [0.13, -2.33, 0], [-0.2, 0.03, -1.78]]}, {"site": "O4", "mean": -1.82, "tensor": [[-2.09, 0.29, -0.15], [0.27, -1.37, -0.18], [-0.17, -0.16, -2.0]]}], "infrared_active_frequencies_cm-1": [133, 135, 187, 188, 198, 217, 249, 255, 275, 310, 320, 325, 352, 354, 387, 415, 438, 445, 536, 555, 590, 638, 659, 678, 695, 743, 746, 762, 814, 845, 866, 903, 945], "permittivity_that_each_adds": [1.82, 0.86, 0.49, 0.23, 0.1, 0.27, 0.03, 0.01, 0.33, 0.04, 0.05, 0.0, 0.02, 0.07, 0.01, 0.17, 0.04, 0.06, 0.12, 0.23, 0.01, 0.12, 0.07, 0.18, 0.0, 0.03, 0.01, 0.25, 0.14, 0.04, 0.02, 0.14, 0.0], "other_optical_frequencies_cm-1": [108, 117, 138, 163, 183, 190, 200, 201, 220, 251, 254, 282, 313, 327, 342, 356, 411, 413, 422, 447, 454, 564, 571, 632, 655, 665, 673, 690, 717, 757, 795, 814, 816, 851, 905, 944], "highest_polar_longitudinal_frequency_cm-1": 1007}, "measured": ["The measured static permittivity is 8.45, by microwave dielectric measurement, on a polycrystal (Wu et al., Journal of Materials Science: Materials in Electronics, 2020).", "A static permittivity can change greatly with temperature where a phonon is soft.", "Measured: refractive index 1.64 (single crystal, approximate, 0.4% Nd).", "Measured: size of the birefringence 0.035 (monoclinic, single crystal, at 589 nm).", "Measured: static permittivity 8.45 (powder, microwave dielectric measurement)."], "structure": {"cell": {"a": 12.856, "b": 8.875, "c": 5.449, "beta": 106.51}, "sites": [["Ca", "4e", 0, 0.1937, 0.25], ["Al", "8f", 0.1204, 0.4405, 0.7443], ["Al", "8f", 0.1632, 0.0861, 0.8038], ["O", "4e", 0, 0.468, 0.25], ["O", "8f", 0.1153, 0.0533, 0.0689], ["O", "8f", 0.1185, 0.2549, 0.6488], ["O", "8f", 0.1929, 0.4435, 0.0809]], "relaxed_in": "r²SCAN", "starting_structure": "a measured one from the Crystallography Open Database"}, "ground_state": {"method": "r²SCAN", "program": "dft", "energy_above_hull_meV_per_atom": 2, "magnetic_order": "none"}, "notes_on_the_results": {"notes": ["Of the 5.97 that the ions add to the mean permittivity, 1.82 comes from the vibration at 133 cm⁻¹ (kinetic energy 75% O and 21% Al), 0.86 from that at 135 cm⁻¹ (88% O) and 0.49 from that at 187 cm⁻¹ (52% Ca, 37% O and 11% Al). The polar vibrations' mean frequency, weighted by what each adds and taken over inverse squares, is 177 cm⁻¹.", "The lowest optical vibration's kinetic energy is 60% O, 22% Ca and 18% Al, and the highest one's 74% O and 26% Al.", "The structure's symmetry forbids piezoelectricity."]}, "run_times": {"this_property": ["r²SCAN DFPT Γ-point phonons, permittivity and Born charges with their ground state (24 atoms, 36 k-points): 4.7 min on 16 vCPUs (AMD EPYC)."]}}